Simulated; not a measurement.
{"formula": "Ca2SnMoO6", "space_group": "P2_1/c", "property": "electronic permittivity and Born charges", "method": {"name": "HSE06 perturbation theory, with the ions held, on the structure from r²SCAN, in its magnetic order", "program": "dft", "known_error": "In our tests of HSE06 on 15 magnetic insulators, beside four in which it gave no value or didn't finish, the electronic permittivity was typically 6% from the measured one, and no crystal's mean error was much over 10%, except in two compounds of Eu, whose values were 20 and 51% too high, but no tested crystal had a moment on a 4d or 5d metal."}, "notes": ["The indices and the reflectance, at normal incidence, hold well below the gap and above the vibrations, and the polarisability is by Clausius and Mossotti's relation. A single permittivity is a mean over directions, and the single index and the reflectance follow from the mean electronic permittivity. The principal indices are listed lowest first, and the birefringence is their spread.", "Tensors have x along a and y in the plane of a and b, and a Born tensor is that of the atom at its site's listed position, with a row for each direction of the field. An element's sites are numbered in the structure's order.", "The structure's stability wasn't tested in HSE06.", "The values leave out spin–orbit coupling.", "The remaining notes are on the crystal's structure and ground state.", "r²SCAN can choose the wrong magnetic order, or give one to a crystal that really has none."], "caution": "Some of these results are doubtful; see the notes after them.", "structure": {"cell": {"a": 5.463, "b": 5.714, "c": 9.493, "beta": 124.65}, "sites": [["Ca", "4e", 0.2653, 0.0546, 0.7497], ["Sn", "2a", 0, 0, 0], ["Mo", "2d", 0.5, 0, 0.5], ["O", "4e", 0.1536, 0.0389, 0.2548], ["O", "4e", 0.2519, 0.6975, 0.05], ["O", "4e", 0.3552, 0.1972, 0.0544]], "relaxed_in": "r²SCAN", "starting_structure": "a calculated one from the Alexandria database"}, "values": {"electronic_permittivity": 4.39, "refractive_index": 2.09, "principal_refractive_indices": [2.086, 2.093, 2.105], "birefringence": 0.02, "reflectance_below_the_gap": 0.125, "electronic_polarisability_Å3_per_formula_unit": 15.4, "electronic_permittivity_tensor": [[4.39, 0, -0.02], [0, 4.35, 0], [-0.02, 0, 4.42]], "born_charges_e": [{"site": "Ca", "mean": 2.43, "tensor": [[2.48, -0.18, -0.06], [-0.12, 2.41, 0.03], [0.02, 0.13, 2.4]]}, {"site": "Sn", "mean": 4.81, "tensor": [[4.69, -0.6, 0.59], [0.15, 4.87, -0.02], [-0.47, 0.29, 4.88]]}, {"site": "Mo", "mean": 4.97, "tensor": [[5.01, 0.18, -0.29], [0.83, 4.65, -0.37], [0.64, -0.52, 5.24]]}, {"site": "O1", "mean": -2.49, "tensor": [[-1.93, -0.11, -0.33], [-0.23, -1.67, 0.19], [-0.43, 0.22, -3.89]]}, {"site": "O2", "mean": -2.49, "tensor": [[-3.06, 1.1, 0.1], [1.15, -2.61, -0.16], [0.15, -0.13, -1.81]]}, {"site": "O3", "mean": -2.33, "tensor": [[-2.34, -0.81, 0.14], [-0.82, -2.89, 0.3], [0.16, 0.22, -1.77]]}]}, "ground_state": {"method": "r²SCAN", "program": "dft", "energy_above_hull_meV_per_atom": 87, "magnetic_order": "ferromagnetic"}, "notes_on_the_results": {"notes": ["Where the gap without exact exchange is narrow or closed, as it is here, HSE06's electronic permittivity can be far off.", "The remaining notes are on the crystal's structure and ground state.", "Without a U, the gap in r²SCAN of a compound with moments on an open d shell can be several times too narrow."]}, "run_times": {"this_property": ["HSE06 single point (20 atoms, 36 k-points, spin-polarised): 74 s on 16 vCPUs (Intel Xeon).", "HSE06 DFPT permittivity and Born charges with their ground state (20 atoms, 36 k-points, further k-points of its own for the field's response, spin-polarised): 8.1 min on 32 vCPUs (Intel Xeon).", "Together these used 4.7 vCPU-hours."]}}